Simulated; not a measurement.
{"material": "amorphous Si₇₆B₂₄ oxynitride with 12% N", "nominal_atomic_percent": {"B": 8.65, "N": 7.67, "O": 56.27, "Si": 27.4}, "how_its_cells_were_made": "The learned potential PET-MAD-S 1.6 cooled 6 melts of about 98 atoms (starting temperature 4400 to 4500 K) at 120 K/ps, with its pressure corrected to DFT's, to 45% of their starting temperature, and then to 300 K in a few ps. VASP, in r²SCAN+rVV10 without spin, then relaxed each glass's atoms and volume at 0 K. Springs kept the hot anions from pairing. So fast a quench leaves more disorder than a real glass has, and the composition may really crystallise or unmix.", "cell": "Number 4 of 6. One cell's values scatter about the glass's.", "atoms_in_the_cell": {"B": 9, "N": 7, "O": 55, "Si": 26}, "structure": {"method": "A learned potential's quench, last relaxed in r²SCAN+rVV10 by our DFT code.", "cubic_cell_side_angstrom": 10.957, "positions_angstrom": {"B": [[9.15, 6.61, 10.04], [3.38, 0.99, 4.0], [2.01, 5.51, 6.65], [10.75, 9.85, 0.73], [0.78, 2.67, 10.63], [9.15, 10.28, 9.87], [9.05, 10.38, 7.23], [1.51, 0.28, 0.05], [0.35, 9.7, 6.52]], "N": [[0.72, 2.8, 9.24], [4.32, 2.07, 3.96], [8.07, 0.13, 6.48], [7.18, 6.9, 4.0], [0.15, 3.56, 0.66], [1.06, 10.35, 1.14], [7.35, 2.53, 7.83]], "O": [[2.16, 4.7, 7.74], [3.25, 9.01, 2.14], [3.36, 0.38, 7.79], [3.35, 8.15, 4.6], [8.0, 9.59, 4.24], [4.57, 2.79, 1.28], [2.85, 6.59, 6.56], [4.76, 8.49, 6.81], [1.11, 8.63, 6.09], [7.89, 7.24, 6.49], [9.95, 8.95, 1.37], [6.96, 1.22, 4.25], [10.26, 5.91, 10.43], [6.66, 5.23, 7.81], [9.0, 10.53, 8.57], [8.94, 4.93, 1.51], [8.97, 0.84, 1.87], [1.95, 2.33, 6.73], [8.29, 1.47, 10.31], [7.45, 2.87, 1.39], [8.39, 7.25, 0.01], [6.1, 2.83, 10.11], [6.27, 0.75, 0.86], [6.01, 3.46, 5.65], [7.32, 8.67, 1.91], [6.2, 10.56, 8.2], [8.68, 3.95, 9.99], [9.79, 6.33, 4.72], [10.39, 10.38, 10.45], [0.29, 4.63, 3.24], [5.06, 6.23, 5.2], [6.81, 4.65, 3.16], [6.44, 7.85, 8.61], [0.93, 10.89, 6.81], [4.45, 4.66, 3.33], [2.9, 0.51, 2.81], [8.95, 3.07, 3.41], [2.4, 3.39, 2.42], [1.19, 6.98, 3.9], [5.52, 1.09, 6.31], [8.77, 6.58, 8.75], [8.12, 9.79, 10.63], [2.95, 0.42, 5.18], [9.57, 0.68, 4.37], [4.24, 1.01, 10.22], [1.46, 1.61, 0.27], [1.01, 5.2, 5.77], [4.9, 6.93, 2.62], [1.25, 9.59, 3.71], [9.98, 9.54, 6.65], [8.14, 4.74, 5.82], [5.54, 9.17, 3.7], [0.29, 2.0, 2.89], [4.28, 9.38, 9.27], [2.07, 10.63, 9.94]], "Si": [[3.98, 3.28, 2.72], [9.77, 4.52, 0.16], [5.47, 9.08, 8.2], [7.06, 8.51, 3.51], [4.31, 8.32, 3.11], [7.06, 3.97, 6.8], [7.78, 1.36, 0.91], [1.63, 8.33, 4.61], [5.68, 5.8, 3.63], [0.81, 3.42, 2.28], [5.27, 1.86, 0.17], [7.39, 6.72, 7.93], [9.69, 1.66, 3.12], [7.64, 2.77, 9.53], [0.28, 5.73, 4.4], [3.54, 10.83, 9.32], [1.54, 3.24, 7.98], [2.32, 0.74, 6.62], [2.08, 10.13, 2.43], [8.1, 0.14, 4.79], [8.23, 6.29, 5.21], [8.44, 8.64, 0.79], [8.02, 3.96, 2.41], [5.69, 2.01, 4.98], [6.78, 0.86, 7.31], [4.13, 7.3, 5.91]]}}, "density": {"method": "The volume that VASP's r²SCAN+rVV10 gave after the learned potential's quench.", "known_error": "It was 4% from the measured density (root mean square) in 45 oxide glasses and dense films.", "g_per_cm3": 2.28}, "thermal_conductivity": {"method": "Calculated by the harmonic theory of Allen and Feldman, in r²SCAN+rVV10 without spin, by our plane-wave PAW DFT code. That relaxed the cell's atoms again at its volume, to 0.003 eV/Å, and found its force constants by perturbation theory, at 500 eV and Γ. They were interpolated to 4×4×4 wavevectors, with the long-ranged forces of the Born charges. A mode's diffusivity sums its couplings to the others by the heat flux, and we gave that sum's delta function a Gaussian's standard deviation of 1.7 meV, which is four spacings of the lower half of the modes. The modes have Bose–Einstein statistics, and the structure is frozen at every temperature. Anharmonicity, the long free paths of sound waves, any electrons' heat and a film's interfaces are left out.", "known_error": "It usually reads low, and it failed its check on films. For about 55 bulk oxide glasses at room temperature, it gave a median 0.8 of the measured value, and 0.65 to 1.1 for eight in ten. About a quarter of those were measured as diffusivities, which we multiplied by our own heat capacities. For 19 oxide and nitride films the median was 0.8 too, but that range was 0.5 to 1.6, and it predicted the changes between one laboratory's films no better than assuming none. In–Zn and In–Ga–Zn oxides read 0.45 to 0.75, and no oxide of Hf or Zr could be checked. Other temperatures are nearly unchecked, and the cold values can be much lower still, as Si₃N₄'s was at 100 K.", "at_300_k_w_per_m_k": 0.866, "along_x_y_and_z_at_300_k_w_per_m_k": [0.828, 0.851, 0.919], "by_temperature_w_per_m_k": {"100 K": 0.406, "150 K": 0.576, "200 K": 0.7, "250 K": 0.793, "300 K": 0.866, "400 K": 0.969, "500 K": 1.04, "600 K": 1.08}}, "dielectric_response": {"method": "Perturbation theory in r²SCAN+rVV10 by our DFT code, on a shifted 2×2×2 mesh, with the ions' part from the harmonic modes at Γ. One soft mode can dominate that part in a cell.", "known_error": "These weren't themselves checked against measurements. In 356 oxide cells both constants were a median 2% above those of a method in VASP, whose static constant erred by about 25% against measured oxides. That one was 1.6 to 1.8 times too high for five of nine films with much La or Zr, and only 0.4 to 0.6 of the four highest measured constants, those of Nb₂O₅, SrTa₂O₆, LaLuO₃ and a bismuth borate.", "electronic_dielectric_constant": 2.36, "static_dielectric_constant": 4.27, "mean_born_charges_e": {"B": 2.28, "N": -1.95, "O": -1.65, "Si": 3.24}}, "run_times": ["r²SCAN+rVV10 relaxation, perturbation theory with a field and Allen–Feldman sums in our DFT code (97 atoms): 328 s on 16 vCPUs (AMD EPYC)."]}